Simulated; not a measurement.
{"formula": "In3UBr2Cl6", "space_group": "C2/m", "property": "band gap", "method": {"name": "HSE06, without phonons or spin–orbit coupling", "program": "our DFT code", "known_error": "We have no test on such magnets, and in our tests on four magnetic dioxides of actinides HSE06 missed the measured gap by 0.3 eV on average."}, "notes": ["Whether the gap is direct is judged in the zone of the magnetic cell, which is twice as large as the crystal's primitive cell and folds its bands.", "Spin–orbit coupling, which is left out, splits the 5f bands of uranium, and may change this gap markedly.", "HSE06 with spin–orbit coupling isn't set up here for magnets.", "The remaining notes are on the crystal's structure and ground state.", "The ground state's moments on uranium are the spins alone, without the orbital moments that spin–orbit coupling brings. The real moments on uranium, and their order, may be quite different, or they may vanish.", "The ground state's two gaps alone don't show whether spin–orbit coupling has inverted the bands.", "r²SCAN+U can choose the wrong magnetic order, or give one to a crystal that really has none."], "caution": "The crystal's structure or ground state is in some doubt; see the notes after the results.", "structure": {"cell": {"a": 16.166, "b": 7.864, "c": 6.123, "beta": 94.29}, "sites": [["In", "2a", 0, 0, 0], ["In", "4f", 0.25, 0.25, 0.5], ["U", "2d", 0, 0.5, 0.5], ["Br", "4i", 0.1359, 0, 0.8009], ["Cl", "4i", 0.3537, 0, 0.2508], ["Cl", "8j", 0.0681, 0.2438, 0.2513]], "relaxed_in": "r²SCAN+U (U = 1 eV on uranium)", "starting_structure": "a calculated one from the Alexandria database"}, "values": {"band_gap_eV": 0.82, "gap_type": "direct", "least_direct_gap_eV": 0.82, "band_gap_with_spin_orbit_eV": null, "sizes_of_the_largest_moments_within_atomic_spheres_μB": {"U": 2.68}}, "ground_state": {"method": "r²SCAN+U", "program": "our DFT code", "energy_above_hull_meV_per_atom": 96, "band_gap_eV": 0.37, "band_gap_with_spin_orbit_eV": 0.24, "magnetic_order": "antiferromagnetic", "kind_of_order_is_decided_in_this_method": false}, "repeats": [{"of": "a hybrid functional", "report": ["Where the record gives no value, any figure that this repeat has for it isn't a value either.", "VASP repeated HSE06 on the ground state's structure, at the same band edges, and found a gap of 0.72 eV. It ran on a coarse k-mesh. Its gap is corrected by the change in our DFT code's from that mesh to a finer one, which is +0.01 eV and is included in that figure.", "Moments in HSE06: U 2.67 (2.66 before) μB, with a net moment of 0.00 μB per formula unit."], "run_times": {"this_calculation": ["Our DFT code, HSE06 single point with band energies (24 atoms, 3 k-points, bands at 2 k-points, spin-polarised): 3.9 min on 16 vCPUs (AMD EPYC)."]}}], "notes_on_the_results": {"notes": ["The remaining notes are on the crystal's structure and ground state.", "The crystal's relaxation moved far from the starting structure.", "The magnetic order is undecided, since the lowest states are too close to rank with confidence."]}, "run_times": {"this_property": ["Our DFT code, HSE06 single point with band energies, 2 runs (24 atoms, 12 k-points, bands at 6 k-points, spin-polarised): 9.3 to 18 min each on 32 vCPUs (Intel Xeon).", "Our DFT code, PBEsol+U single point, 2 runs (24 atoms, 4 k-points, spin-polarised): 25 s to 5.2 min each on 4 vCPUs (Intel Xeon).", "Our DFT code, PBEsol+U search for the lowest filling of the orbitals (24 atoms, 4 k-points, spin-polarised, light settings): 7.2 min on 4 vCPUs (Intel Xeon).", "Together these used 15 vCPU-hours."]}}